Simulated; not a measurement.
{"formula": "Hf3Cu2Au", "space_group": "P4mm", "property": "plasma frequency and Fermi velocity", "method": {"name": "r²SCAN", "program": "The DFT code and BoltzTraP2 26.3.1", "known_error": "In our tests on 28 metals, its plasma frequencies missed the measured ones by 13% in the median and were mostly too high, most of all in the magnets Fe and FeSn, at 1.7 and 2.6 times the measured."}, "notes": ["BoltzTraP2 interpolated the bands from 192 irreducible k-points. The sums over the Fermi surface are at 300 K, without spin–orbit coupling. The plasma frequency is Drude's, unscreened. All electrons are taken to have one mean free path λ, which isn't calculated. Correlations that make electrons heavier are left out.", "These are the figures of the magnetic order that is given, and can change much with that order."], "caution": "The crystal's structure or ground state is in some doubt; see the notes after the results.", "values": {"plasma_frequency_eV": 3.12, "rms_fermi_velocity_1e5_m_per_s": 3.15, "resistivity_times_mean_free_path_1e-16_ohm_m2": 17.8, "lowest_plasma_frequency_eV": 2.45, "highest_plasma_frequency_eV": 3.41, "resistivity_times_mean_free_path_along_best_axis_1e-16_ohm_m2": 15.7, "resistivity_times_mean_free_path_along_worst_axis_1e-16_ohm_m2": 24.7, "spin_polarisation_of_current_percent": -20}, "structure": {"cell": {"a": 3.313, "c": 9.66}, "sites": [["Hf", "1a", 0, 0, 0], ["Hf", "1a", 0, 0, 0.3313], ["Hf", "1b", 0.5, 0.5, 0.5352], ["Cu", "1a", 0, 0, 0.6904], ["Cu", "1b", 0.5, 0.5, 0.1614], ["Au", "1b", 0.5, 0.5, 0.8361]], "relaxed_in": "r²SCAN", "starting_structure": "a calculated one from the Open Quantum Materials Database"}, "ground_state": {"method": "r²SCAN", "program": "dft", "energy_above_hull_meV_per_atom": 72, "magnetic_order": "ferromagnetic", "kind_of_order_is_decided_in_this_method": false}, "notes_on_the_results": {"notes": ["The plasma frequency is 3.41 eV in the ab plane and 2.45 along c, with a root mean square of 3.12.", "The resistivity times λ is 15.7 × 10⁻¹⁶ Ω m² in the ab plane and 24.7 along c, with a harmonic mean of 17.8.", "The mean plasma frequency is 1.97 eV for the majority spin and 2.42 eV for the minority spin, which add in squares. In these sums the two spins have 0.38 and 0.28 states per eV and atom, with root-mean-square velocities of 2.62 and 3.75 × 10⁵ m/s. With one relaxation time, the current's spin polarisation is 20%, in favour of the minority spin.", "The remaining notes are on the crystal's structure and ground state.", "The magnetic order is undecided, since a rougher run with opposed spins, which are slight within the atomic spheres, ended near or below parallel spins and wasn't followed up. DFT often gives a metal weak moments that the real one lacks, so this one's may not be real."]}, "run_times": {"this_property": ["r²SCAN single point with band energies, 3 runs (6 atoms, 864 k-points, spin-polarised): from 21 s (bands at 84 k-points) to 38 s (bands at 320 k-points) on 16 vCPUs (AMD EPYC), summing to 84 s.", "BoltzTraP2, band interpolation and Boltzmann transport, 2 runs (6 atoms, 7 bands): 3 s (84 irreducible k-points) and 4 s (192 irreducible k-points) on 4 vCPUs (Intel Xeon).", "Together these used 23 vCPU-minutes."]}}